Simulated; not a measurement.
{"material": "amorphous SiO₂/largely crystalline HfO₂ with an oxide layer of 75% In and 25% Ho", "family": "dipole layers between amorphous silica and largely crystalline hafnia", "design": {"dopant": "Ho", "codopant": "In", "share": 75}, "added_cations_1e14_per_cm2": {"Ho": 1.81, "In": 5.44}, "method": "Learned potentials made this structure. NEP89 quenched the two films, and PET-MAD relaxed them, and then, with every mass set to 25 u, melted the middle of the stack at 5000 K, held it at 3200 K for 4.5 ps, cooled it to 1400 K in 9 ps and then to 100 K, and relaxed it. r²SCAN in our DFT code at 500 eV (PAW, Γ point, dipole correction) then relaxed it for up to 12 steps, towards 0.12 eV/Å. Atoms tagged 0 stayed where the potentials put them, and those tagged 2 moved as one body. The undoped stacks' and crystalline oxides' values were calculated beforehand in our DFT code, with the same PAW files. A threshold shift is the vacuum step of a blank, which is the same stack with a layer of HfO₂, less this stack's. The learned potential is poor for open 4f shells, so it melted Y in place of Ho, and only the DFT relaxation tells the two apart. There Ho is trivalent, with its 4f electrons held in the core, so their levels are left out of the gap.", "check_against_measurements": "This method missed its check: for six elements, differences between mean shifts were 0.32 V off, where 0.25 was allowed and predicting no change gives 0.44. That supports a large change's direction, and not its size. The other quantities are unchecked. No measured shift was compared for Ho. No measured shift was compared for In.", "limits": "There is no silicon channel, gate metal or fixed charge, and the layer was put at the interface by hand. The potentials have no explicit long-range electrostatics. PET-MAD's energies favour large dipoles more than r²SCAN's do, so it probably exaggerates differences between layers. The slab's free faces can set its gap. The melt's height is fixed by an assumed volume for each oxide, which the added thickness mostly repeats.", "note": "This is one small glass. Its step scatters from glass to glass by 0.6 to 1.2 V, depending on the layer, so only the mean of many is a prediction. A state's shares are as our DFT code divides it among the atoms, and another division would give other shares.", "caution": "Some of these results are doubtful; see the notes after them.", "zero_of_the_shifts": "The blank only adds HfO₂ to HfO₂, which should shift nothing, yet its vacuum step lies 0.26 ± 0.05 V from that of the stack with no layer, for an unknown cause. So the zero of these shifts is unsure by about that much, and those from the blank were mostly more negative than the measured ones. This layer's mean shift is negative from the blank and positive from the stack with no layer, so the calculation doesn't show which way it moves a threshold.", "threshold_shift_of_all_cells_V": {"mean": -0.193, "standard_error": 0.067, "cells": 126, "mean_from_the_stack_with_no_layer": 0.059}, "r2SCAN": {"vacuum_step_hafnia_less_silica_eV": -1.137, "slab_gap_eV": 3.075, "highest_filled_state_shares": {"O": 0.96, "Si": 0.03, "Hf": 0.0, "In": 0.01, "Ho": 0.0}, "lowest_empty_state_shares": {"O": 0.55, "Si": 0.02, "Hf": 0.08, "In": 0.33, "Ho": 0.02}, "threshold_shift_V": -0.703, "largest_force_left_eV_per_angstrom": 0.116, "dopants": {"Ho": {"effective_coordination_number": 4.84, "oxygen_bond_angstrom": 2.256, "share_of_its_oxygens_on_Si": 0.36, "share_of_its_oxygens_on_Hf": 0.64}, "In": {"effective_coordination_number": 4.76, "oxygen_bond_angstrom": 2.122, "share_of_its_oxygens_on_Si": 0.3, "share_of_its_oxygens_on_Hf": 0.65}}, "Si_O_Si_bridges": 42, "oxygens_on_one_Si": 12, "O_O_bonds": 0}, "structure_from_the_learned_potentials": {"cell_angstrom": [10.5, 10.5, 29.0], "elements": "O Si O Si O O Si Si O Si O Si O O O O Si O O O O Si Si O O O Si O O O O O Si O O O O Si O O O O Si O O Si Si Si O O O Si O O Si O O O O O O Si Si O O O O O Si Si Si Si O Hf O O Hf O O O Hf Hf O O O Hf O Hf O Hf O O Hf O O O O Hf O O O O O Hf Hf O O Hf Hf O O Hf Hf O Hf O O Hf O O O O O O O O Hf O Hf O Hf O O O O O O Hf O O O Hf Hf Hf O O O In O O Ho O In O O O O In Ho In O In O In", "tags": "00111000011111000101011110011001010101110110101111110011011000000000001111222222211212111121222212111111212122222222212111122221112212121111211111111111111111111111", "positions_angstrom": [[10.264, 2.8, 5.318], [2.263, 7.018, 6.863], [2.044, 4.47, 12.834], [8.257, 0.593, 13.576], [4.22, 5.391, 11.88], [3.798, 2.827, 8.108], [10.419, 5.594, 7.358], [8.931, 3.667, 5.827], [3.517, 6.931, 5.86], [5.231, 6.357, 10.959], [6.947, 1.245, 10.001], [4.098, 2.693, 9.687], [7.325, 5.588, 15.199], [5.021, 8.457, 13.266], [2.628, 7.058, 8.443], [5.298, 7.05, 7.683], [6.586, 6.3, 8.276], [9.253, 9.962, 14.159], [7.691, 7.498, 8.341], [8.792, 6.575, 10.524], [1.378, 5.684, 6.679], [1.165, 3.129, 13.152], [8.56, 6.573, 14.723], [8.036, 4.482, 11.95], [9.274, 2.4, 9.835], [4.754, 1.205, 6.166], [3.985, 2.627, 6.503], [5.669, 9.697, 10.96], [0.382, 0.398, 10.756], [5.816, 10.239, 8.137], [1.142, 0.468, 5.948], [6.444, 6.67, 11.964], [9.658, 3.0, 8.388], [6.808, 10.472, 13.285], [2.437, 2.69, 5.955], [1.985, 5.978, 10.694], [10.167, 6.987, 8.135], [7.984, 6.076, 11.851], [2.834, 3.404, 10.511], [9.976, 5.88, 15.065], [7.506, 3.908, 5.041], [1.664, 8.572, 10.465], [5.704, 0.296, 9.725], [3.308, 9.922, 7.258], [0.334, 2.811, 11.818], [5.055, 7.336, 6.096], [0.55, 9.582, 9.824], [9.055, 7.49, 9.222], [6.086, 5.806, 9.709], [8.764, 1.282, 12.16], [9.572, 8.923, 9.74], [2.759, 4.748, 11.396], [1.452, 8.335, 6.354], [1.031, 9.946, 8.355], [2.597, 7.325, 10.01], [4.256, 1.087, 9.904], [5.306, 8.948, 5.872], [4.141, 7.48, 10.507], [5.332, 3.51, 10.231], [5.923, 6.235, 5.231], [10.247, 4.506, 8.54], [1.723, 9.815, 6.933], [6.281, 4.722, 5.802], [6.855, 5.044, 7.291], [4.933, 3.802, 5.874], [8.547, 2.899, 7.21], [9.44, 5.187, 6.137], [0.447, 2.175, 7.803], [0.943, 2.064, 6.234], [4.836, 10.209, 6.831], [5.437, 9.85, 12.583], [9.961, 1.669, 11.12], [2.322, 6.116, 15.739], [2.467, 6.268, 19.896], [0.637, 6.342, 23.896], [0.631, 8.784, 23.958], [9.386, 2.396, 23.535], [2.382, 6.391, 21.937], [4.132, 6.341, 23.894], [2.383, 1.144, 21.953], [2.382, 7.637, 23.526], [3.919, 5.03, 16.649], [0.549, 0.602, 15.823], [9.383, 9.116, 22.144], [5.646, 4.955, 17.882], [5.885, 2.396, 23.535], [4.165, 10.001, 20.332], [4.066, 1.382, 17.418], [4.497, 4.455, 14.852], [1.713, 3.416, 18.731], [5.88, 6.395, 21.936], [8.34, 7.869, 15.737], [0.636, 4.979, 22.419], [2.383, 3.862, 22.138], [7.634, 8.784, 23.959], [0.634, 3.541, 23.954], [0.427, 3.845, 17.172], [9.383, 7.64, 23.528], [2.538, 8.586, 14.685], [7.707, 10.191, 20.254], [7.612, 4.822, 20.085], [3.689, 1.155, 15.5], [7.86, 2.414, 19.336], [9.061, 4.07, 18.812], [4.133, 10.23, 22.435], [2.323, 5.428, 18.093], [9.386, 6.392, 21.94], [0.451, 6.0, 16.702], [7.635, 10.232, 22.438], [5.885, 3.866, 22.14], [7.635, 1.099, 23.912], [2.384, 2.394, 23.536], [0.633, 10.231, 22.436], [9.387, 3.862, 22.136], [7.637, 4.978, 22.417], [0.637, 1.097, 23.912], [4.132, 8.782, 23.956], [7.105, 1.592, 17.667], [4.135, 1.096, 23.911], [0.498, 8.095, 16.787], [5.352, 2.346, 18.847], [3.021, 10.072, 17.579], [2.405, 8.034, 19.038], [5.885, 9.12, 22.148], [7.637, 3.541, 23.95], [5.884, 1.148, 21.953], [5.883, 7.638, 23.526], [0.215, 3.284, 14.426], [5.984, 9.502, 19.625], [0.916, 4.963, 20.108], [4.133, 4.978, 22.419], [2.382, 9.117, 22.144], [5.885, 2.31, 16.277], [9.384, 1.143, 21.954], [9.163, 5.852, 17.834], [7.632, 6.344, 23.89], [4.669, 7.03, 16.31], [2.366, 10.105, 19.513], [8.347, 1.809, 14.724], [0.53, 10.218, 20.224], [4.133, 3.539, 23.952], [10.018, 2.318, 15.943], [9.718, 9.526, 16.054], [5.796, 4.049, 19.678], [8.625, 6.841, 13.143], [3.178, 3.234, 17.232], [4.245, 0.416, 12.932], [6.963, 2.869, 11.239], [4.051, 4.989, 20.235], [8.399, 3.211, 16.974], [3.957, 6.884, 14.093], [10.448, 2.603, 19.285], [2.539, 0.028, 14.224], [2.566, 1.59, 18.994], [6.207, 7.768, 18.936], [8.787, 0.349, 17.307], [6.137, 2.828, 13.198], [6.932, 3.575, 14.938], [6.91, 6.722, 17.275], [9.364, 0.897, 19.848], [2.246, 1.961, 13.42], [4.302, 2.398, 13.94], [5.802, 0.022, 17.895], [2.766, 8.181, 16.754]]}, "structure_after_r2SCAN": {"cell_angstrom": [10.5, 10.5, 29.0], "elements": "O Si O Si O O Si Si O Si O Si O O O O Si O O O O Si Si O O O Si O O O O O Si O O O O Si O O O O Si O O Si Si Si O O O Si O O Si O O O O O O Si Si O O O O O Si Si Si Si O Hf O O Hf O O O Hf Hf O O O Hf O Hf O Hf O O Hf O O O O Hf O O O O O Hf Hf O O Hf Hf O O Hf Hf O Hf O O Hf O O O O O O O O Hf O Hf O Hf O O O O O O Hf O O O Hf Hf Hf O O O In O O Ho O In O O O O In Ho In O In O In", "tags": "00111000011111000101011110011001010101110110101111110011011000000000001111222222211212111121222212111111212122222222212111122221112212121111211111111111111111111111", "positions_angstrom": [[10.264, 2.8, 5.318], [2.263, 7.018, 6.863], [2.142, 4.357, 12.846], [8.456, 0.328, 13.501], [4.298, 5.339, 11.903], [3.798, 2.827, 8.108], [10.419, 5.594, 7.358], [8.931, 3.667, 5.827], [3.517, 6.931, 5.86], [5.306, 6.311, 10.982], [7.044, 1.142, 9.962], [4.181, 2.656, 9.668], [7.654, 5.232, 15.109], [5.198, 8.249, 13.163], [2.628, 7.058, 8.443], [5.298, 7.05, 7.683], [6.586, 6.3, 8.276], [9.452, 9.662, 14.023], [7.691, 7.498, 8.341], [8.826, 6.496, 10.463], [1.378, 5.684, 6.679], [1.336, 2.958, 13.113], [8.846, 6.255, 14.623], [8.18, 4.344, 11.865], [9.328, 2.37, 9.843], [4.754, 1.205, 6.166], [3.985, 2.627, 6.503], [5.783, 9.588, 10.903], [0.501, 0.356, 10.729], [5.816, 10.239, 8.137], [1.142, 0.468, 5.948], [6.561, 6.495, 11.971], [9.658, 3.0, 8.388], [6.991, 10.226, 13.242], [2.437, 2.69, 5.955], [2.063, 5.913, 10.706], [10.167, 6.987, 8.135], [8.1, 5.932, 11.799], [2.945, 3.36, 10.526], [10.293, 5.616, 14.916], [7.506, 3.908, 5.041], [1.712, 8.517, 10.464], [5.765, 0.233, 9.72], [3.308, 9.922, 7.258], [0.439, 2.729, 11.804], [5.055, 7.336, 6.096], [0.599, 9.526, 9.823], [9.061, 7.478, 9.216], [6.106, 5.779, 9.697], [8.902, 1.11, 12.12], [9.608, 8.884, 9.778], [2.838, 4.691, 11.418], [1.452, 8.335, 6.354], [1.031, 9.946, 8.355], [2.651, 7.272, 10.019], [4.342, 1.057, 9.926], [5.306, 8.948, 5.872], [4.197, 7.416, 10.515], [5.448, 3.448, 10.178], [5.923, 6.235, 5.231], [10.247, 4.506, 8.54], [1.723, 9.815, 6.933], [6.281, 4.722, 5.802], [6.855, 5.044, 7.291], [4.933, 3.802, 5.874], [8.547, 2.899, 7.21], [9.44, 5.187, 6.137], [0.447, 2.175, 7.803], [0.943, 2.064, 6.234], [4.836, 10.209, 6.831], [5.602, 9.665, 12.537], [10.06, 1.603, 11.094], [2.622, 5.842, 15.65], [2.705, 5.899, 19.782], [0.947, 5.786, 23.769], [0.942, 8.228, 23.831], [9.696, 1.84, 23.408], [2.692, 5.836, 21.81], [4.442, 5.785, 23.767], [2.693, 0.588, 21.826], [2.692, 7.082, 23.399], [4.202, 4.759, 16.544], [0.87, 0.237, 15.601], [9.693, 8.56, 22.017], [5.961, 4.654, 17.732], [6.195, 1.84, 23.408], [4.493, 9.526, 20.225], [4.441, 1.059, 17.315], [4.755, 4.158, 14.767], [2.084, 3.038, 18.634], [6.19, 5.84, 21.81], [8.624, 7.534, 15.661], [0.946, 4.423, 22.292], [2.693, 3.306, 22.011], [7.944, 8.228, 23.832], [0.944, 2.985, 23.827], [0.784, 3.496, 17.058], [9.693, 7.084, 23.401], [2.803, 8.349, 14.627], [8.066, 9.698, 20.126], [7.938, 4.381, 19.971], [3.888, 0.961, 15.443], [8.324, 1.957, 19.264], [9.471, 3.68, 18.774], [4.444, 9.675, 22.308], [2.584, 5.098, 17.985], [9.696, 5.836, 21.814], [0.721, 5.655, 16.59], [7.945, 9.676, 22.311], [6.195, 3.311, 22.013], [7.945, 0.543, 23.785], [2.694, 1.838, 23.409], [0.944, 9.675, 22.309], [9.697, 3.306, 22.009], [7.947, 4.422, 22.29], [0.947, 0.541, 23.785], [4.442, 8.226, 23.829], [7.466, 1.245, 17.6], [4.445, 0.54, 23.784], [0.764, 7.758, 16.688], [5.779, 2.042, 18.748], [3.358, 9.752, 17.493], [2.732, 7.671, 18.941], [6.195, 8.564, 22.021], [7.947, 2.985, 23.823], [6.194, 0.592, 21.826], [6.193, 7.082, 23.399], [0.416, 2.996, 14.42], [6.316, 9.097, 19.514], [1.149, 4.505, 19.974], [4.443, 4.422, 22.292], [2.693, 8.561, 22.018], [6.215, 1.937, 16.207], [9.694, 0.587, 21.828], [9.492, 5.454, 17.74], [7.942, 5.788, 23.763], [5.001, 6.732, 16.195], [2.712, 9.783, 19.433], [8.604, 1.499, 14.689], [0.86, 9.73, 20.106], [4.443, 2.983, 23.825], [10.313, 1.958, 15.917], [10.007, 9.173, 15.886], [6.081, 3.786, 19.515], [8.816, 6.643, 13.074], [3.591, 2.943, 17.211], [4.407, 0.207, 12.912], [7.085, 2.765, 11.168], [4.268, 4.557, 20.087], [8.726, 2.872, 16.938], [4.18, 6.684, 14.051], [10.851, 2.094, 19.035], [2.682, -0.169, 14.219], [2.998, 1.246, 18.936], [6.546, 7.366, 18.831], [9.165, 0.006, 17.142], [6.357, 2.557, 13.125], [7.204, 3.231, 14.868], [7.205, 6.376, 17.136], [9.724, 0.431, 19.72], [2.442, 1.802, 13.311], [4.495, 2.175, 13.842], [6.159, -0.323, 17.823], [3.014, 7.878, 16.677]]}, "notes_on_the_results": {"known_limit": "Where our DFT code holds a lanthanide's 4f shell in the core, it uses pslibrary's PAW files with an added f projector. That projector was set by agreement with VASP, so a repeat in VASP isn't wholly independent. "}, "run_times": ["melt and quench of 2 cells with the learned potential PET-MAD, 64 runs (164 atoms): 1,989 to 6,169 s each on 4 vCPUs (AMD EPYC, Intel Xeon).", "r²SCAN relaxation in our DFT code, 128 runs (164 atoms): 141 to 1,187 s each on 16 vCPUs (AMD EPYC, Intel Xeon).", "HSE06 single point in our DFT code, 4 runs (164 atoms): 423 to 1,317 s each on 16 vCPUs (AMD EPYC, Intel Xeon)."]}